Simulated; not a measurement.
{"material": "Pnma GeSe(001) on F-43m AlSb(110)", "family": "junctions of semiconductors and insulators", "design": {"substrate": "AlSb", "film": "GeSe", "fit": 1}, "method": "One abrupt interface between two stoichiometric slabs in vacuum, at 0 K, with the film strained to the substrate. Indices are on the axes of each space group's standard setting. Each crystal was relaxed beforehand in r²SCAN+rVV10 in VASP. The learned potential PET-MAD ranked its faces and endings, and with D3 chose the arrangement, and but for magnetic metals and some other magnets set the film's thinning and inner displacements and each slab's far face, which DFT holds as they are. r²SCAN+rVV10 in our DFT code (PAW, 480 eV, dipole correction) relaxed up to 6 Å on each side of the interface, and the same atoms of each slab alone, for up to three pairs of endings. The values are those of the pair with the highest work of separation less the cost of its two cuts, which is the potential's less what the bare slabs gain in DFT. Band edges are those of the unstrained bulk crystals in HSE06, plus any spin–orbit shift from r²SCAN in VASP, lined up by the atoms' potentials in each slab's middle, and followed to the interface along any field there.", "check_against_measurements": {"summary": "The valence offsets were compared with published measurements on 103 pairs, whatever face was measured, and the conduction offsets on 40, many of them derived from measured gaps. They were 0.91 and 0.93 eV off (root mean square). Half of the valence offsets were within 0.38 eV, but 19 missed by over 1 eV, and the worst by 3.9 eV. Sorted afterwards, those with a face that is said to be made neutral by a partly filled plane, or with a warning of a field, did no better than predicting no change, and those with a gap of over 6 eV were about 1.2 eV off. The work and the dipole are unchecked. About a fifth of the library was added after this comparison: most of its magnets, ordered alloys and semimetals, every crystal of over 24 atoms, and those with Pr, Nd or a noble gas.", "properties": {"valence offset": {"bar": "missed, with a mean error in a change of 0.92 eV, against a bar of 0.35 and 1.76 for predicting no change", "least_change_taken_as_resolved": "0.95 eV"}, "conduction offset": {"bar": "missed, with a mean error in a change of 0.70 eV, against a bar of 0.35 and 1.42 for predicting no change", "least_change_taken_as_resolved": "0.95 eV"}}}, "known_limit": "Our DFT code often warns that a k-mesh, which is shifted off Γ, lacks the crystal's symmetry. For 107 bulk crystals with that warning, the HSE06 gaps were within 0.1 eV of VASP's. Its effect on the slabs is untested.", "warnings": ["Nothing tests how far the two crystals would react in time, or whether this interface could be grown. Other faces, endings or oxygen contents can give very different values."], "caution": "Some of these results are doubtful; see the notes after them.", "substrate": {"formula": "AlSb", "space_group": "F-43m", "lattice_lengths_A": [6.165, 6.165, 6.165], "face": "(110)", "cells_in_the_ending": 1, "outer_planes_before_relaxing": "AlSb, AlSb at 2.2 Å", "on_the_relaxed_bare_face": "each element's outermost atom lies at a depth of 0.0 Å for Sb and 0.8 Å for Al", "hse06_gap_eV": 1.55, "r2scan_rvv10_gap_without_spin_orbit_coupling_eV": 1.45, "spin_orbit_coupling_included": true, "bare_ionisation_energy_eV": 5.07, "bare_electron_affinity_eV": 3.51}, "film": {"formula": "GeSe", "space_group": "Pnma", "lattice_lengths_A": [10.904, 3.785, 4.571], "face": "(001)", "cells_in_the_ending": 1, "outer_planes_before_relaxing": "Ge, Se₂ at 1.8 Å, Ge at 2.3 Å", "on_the_relaxed_bare_face": "each element's outermost atom lies at a depth of 0.0 Å for Ge and 1.3 Å for Se", "note": "The lattice lengths are the unstrained crystal's, and the bare levels the strained film's.", "hse06_gap_eV": 1.33, "r2scan_rvv10_gap_without_spin_orbit_coupling_eV": 1.04, "spin_orbit_coupling_included": true, "bare_ionisation_energy_eV": 4.87, "bare_electron_affinity_eV": 3.54}, "fit": "2 cells of GeSe(001) on 3 of AlSb(110), with [010] along [1-1-2], in 80.6 Å² and 146 atoms; the film is strained by −0.3% and −2.1% in the plane and +1.4% along its normal", "values": {"valence_offset_eV": -0.09, "conduction_offset_eV": -0.31, "work_of_separation_J_per_m2": 0.45, "shortest_distance_across_A": 2.53, "interface_dipole_eV": -0.29, "alignment": "between types I and II, as the two valence edges are nearly level"}, "standard_errors": {}, "definitions": {"valence_offset_eV": "The film's valence edge less the substrate's.", "conduction_offset_eV": "The film's conduction edge less the substrate's.", "work_of_separation_J_per_m2": "The energy to part the interface into two relaxed slabs, with the film still strained.", "shortest_distance_across_A": "The shortest distance between an atom of the substrate and one of the film.", "interface_dipole_eV": "How far joining raises the film's levels against the substrate's, from where a common vacuum level puts them."}, "search": ["the learned potential PET-MAD, with D3's dispersion, relaxed 32 placings, and has a work of separation of 0.41 J/m² for this one", "AlSb ends, before relaxing and in one cell of its face, in AlSb, AlSb at 2.2 Å", "GeSe ends, before relaxing and in one cell of its face, in Ge, Se₂ at 1.8 Å, Ge at 2.3 Å"], "other_endings": [], "bonding": "shortest distance across 2.53 Å (Se–Al, the film's atom first); contacts within 1.17 times their covalent radii and 0.7 Å of both atoms' shortest: Se–Al 1.2 per nm² at 2.53 Å, Ge–Al 1.2 per nm² at 2.53 Å, Ge–Sb 1.2 per nm² at 2.68 Å", "structure": {"cell_A": [[4.359, 6.165, 0.0], [-8.719, 6.165, 0.0], [0.0, 0.0, 60.48]], "symbols": "Al Sb Al Sb Al Sb Al Sb Al Sb Al Sb Al Sb Al Sb Al Sb Al Sb Al Sb Al Sb Al Sb Al Sb Al Sb Al Sb Al Sb Al Sb Al Sb Al Sb Al Sb Al Sb Al Sb Al Sb Al Sb Al Sb Al Sb Al Sb Al Sb Al Sb Al Sb Al Sb Al Sb Ge Se Se Ge Ge Se Se Ge Ge Se Se Ge Ge Se Se Ge Ge Se Se Ge Ge Se Se Ge Ge Se Se Ge Ge Se Se Ge Ge Se Se Ge Ge Se Se Ge Ge Se Se Ge Ge Se Se Ge Ge Se Se Ge Ge Se Se Ge Ge Se Se Ge Ge Se Se Ge Ge Se Se Ge Ge Se Se Ge Ge Se Se Ge Ge Se Se Ge", "substrate_atoms": 66, "positions_from_the_learned_potential_A": [[-4.37, 6.65, 7.44], [-2.18, 7.9, 6.63], [-2.18, 9.22, 8.96], [-4.36, 10.77, 9.1], [-4.36, 6.19, 11.26], [-2.18, 7.74, 11.22], [-2.18, 9.25, 13.42], [-4.36, 10.79, 13.42], [-4.36, 6.17, 15.6], [-2.18, 7.71, 15.6], [-2.18, 9.25, 17.78], [-4.36, 10.79, 17.78], [-4.36, 6.17, 19.96], [-2.18, 7.71, 19.96], [-2.18, 9.25, 22.14], [-4.36, 10.79, 22.14], [-4.31, 6.12, 24.4], [-2.16, 7.72, 24.32], [-2.09, 9.22, 26.55], [-4.33, 10.68, 26.32], [-4.26, 6.52, 28.91], [-2.04, 7.93, 28.85], [-0.01, 0.49, 7.44], [-6.54, 7.9, 6.63], [-6.54, 9.22, 8.96], [0.0, 4.61, 9.1], [-0.0, 0.02, 11.26], [-6.54, 7.74, 11.22], [-6.54, 9.25, 13.42], [0.0, 4.62, 13.42], [0.0, 0.0, 15.6], [-6.54, 7.71, 15.6], [-6.54, 9.25, 17.78], [0.0, 4.62, 17.78], [-8.72, 6.17, 19.96], [-6.54, 7.71, 19.96], [2.18, 3.08, 22.14], [0.0, 4.62, 22.14], [-0.04, 0.03, 24.27], [-6.52, 7.64, 24.22], [2.17, 3.09, 26.3], [-0.04, 4.55, 26.43], [-0.1, 0.08, 28.25], [-6.59, 7.72, 28.44], [-0.01, 6.65, 7.44], [-2.18, 1.73, 6.63], [-2.18, 3.06, 8.96], [-4.36, 4.61, 9.1], [-0.0, 6.19, 11.26], [-2.18, 1.57, 11.22], [-2.18, 3.08, 13.42], [-4.36, 4.62, 13.42], [0.0, 6.17, 15.6], [-2.18, 1.54, 15.6], [-2.18, 3.08, 17.78], [-4.36, 4.62, 17.78], [0.0, 6.17, 19.96], [-2.18, 1.54, 19.96], [-2.18, 3.08, 22.14], [-4.36, 4.62, 22.14], [-0.0, 6.17, 24.3], [-2.21, 1.59, 24.36], [-2.26, 3.05, 26.64], [-4.36, 4.73, 26.73], [0.03, 6.53, 28.15], [-2.16, 1.62, 28.9], [-2.0, 5.16, 53.85], [-3.92, 4.2, 52.49], [-0.2, 3.88, 52.53], [-6.01, 5.68, 51.96], [-1.64, 2.59, 50.87], [-4.64, 7.02, 50.3], [0.39, 1.16, 50.19], [-2.59, 5.57, 49.64], [1.71, 2.53, 48.5], [-3.96, 4.22, 47.95], [-0.3, 3.96, 47.82], [-5.97, 5.66, 47.33], [-1.61, 2.58, 46.12], [-4.66, 7.04, 45.63], [0.4, 1.14, 45.49], [-2.64, 5.6, 45.02], [1.71, 2.51, 43.79], [-3.96, 4.22, 43.32], [-0.3, 3.96, 43.19], [-5.97, 5.66, 42.7], [-1.61, 2.58, 41.48], [-4.66, 7.04, 41.0], [0.4, 1.14, 40.86], [-2.64, 5.6, 40.38], [1.71, 2.51, 39.16], [-3.96, 4.22, 38.68], [-0.3, 3.96, 38.55], [-5.97, 5.66, 38.07], [-1.61, 2.58, 36.85], [-4.66, 7.04, 36.36], [0.42, 1.15, 36.23], [-2.64, 5.61, 35.67], [-6.93, 8.69, 34.56], [-3.97, 4.15, 34.04], [-0.25, 4.0, 33.94], [-5.85, 5.66, 33.16], [-1.72, 2.62, 32.33], [-4.14, 6.42, 31.44], [0.47, 1.25, 31.86], [0.82, 3.13, 30.14], [0.18, 8.24, 53.85], [-1.74, 7.28, 52.49], [1.98, 6.96, 52.53], [-3.83, 8.76, 51.96], [0.54, 5.67, 50.87], [-2.46, 10.1, 50.3], [2.57, 4.24, 50.19], [-0.41, 8.65, 49.64], [3.89, 5.61, 48.5], [-1.78, 7.3, 47.95], [1.88, 7.04, 47.82], [-3.79, 8.74, 47.33], [0.57, 5.66, 46.12], [-2.48, 10.12, 45.63], [2.58, 4.22, 45.49], [-0.46, 8.68, 45.02], [3.89, 5.59, 43.79], [-1.78, 7.3, 43.32], [1.88, 7.04, 43.19], [-3.79, 8.74, 42.7], [0.57, 5.66, 41.48], [-2.48, 10.12, 41.0], [2.58, 4.22, 40.86], [-0.46, 8.68, 40.38], [3.89, 5.59, 39.16], [-1.78, 7.3, 38.68], [1.88, 7.04, 38.55], [-3.79, 8.74, 38.07], [0.57, 5.66, 36.85], [-2.48, 10.12, 36.36], [2.62, 4.25, 36.27], [-0.5, 8.66, 35.74], [3.92, 5.61, 34.56], [-1.76, 7.32, 33.96], [1.88, 7.03, 34.01], [-3.82, 8.49, 32.98], [0.56, 5.75, 32.28], [-2.39, 10.09, 31.53], [2.6, 4.19, 31.69], [-4.24, 11.49, 30.6]], "relaxed_positions_A": [[-4.37, 6.65, 7.44], [-2.18, 7.9, 6.63], [-2.18, 9.22, 8.96], [-4.36, 10.77, 9.1], [-4.36, 6.19, 11.26], [-2.18, 7.74, 11.22], [-2.18, 9.25, 13.42], [-4.36, 10.79, 13.42], [-4.36, 6.17, 15.6], [-2.18, 7.71, 15.6], [-2.18, 9.25, 17.78], [-4.36, 10.79, 17.78], [-4.36, 6.17, 19.96], [-2.18, 7.71, 19.96], [-2.18, 9.25, 22.14], [-4.36, 10.79, 22.14], [-4.32, 6.12, 24.39], [-2.17, 7.72, 24.32], [-2.08, 9.21, 26.54], [-4.32, 10.68, 26.34], [-4.25, 6.51, 28.89], [-2.04, 7.94, 28.87], [-0.01, 0.49, 7.44], [-6.54, 7.9, 6.63], [-6.54, 9.22, 8.96], [0.0, 4.61, 9.1], [-0.0, 0.02, 11.26], [-6.54, 7.74, 11.22], [-6.54, 9.25, 13.42], [0.0, 4.62, 13.42], [0.0, 0.0, 15.6], [-6.54, 7.71, 15.6], [-6.54, 9.25, 17.78], [0.0, 4.62, 17.78], [-8.72, 6.17, 19.96], [-6.54, 7.71, 19.96], [2.18, 3.08, 22.14], [0.0, 4.62, 22.14], [-0.03, 0.02, 24.28], [-6.52, 7.64, 24.24], [2.17, 3.09, 26.32], [-0.04, 4.55, 26.43], [-0.1, 0.09, 28.27], [-6.59, 7.73, 28.46], [-0.01, 6.65, 7.44], [-2.18, 1.73, 6.63], [-2.18, 3.06, 8.96], [-4.36, 4.61, 9.1], [-0.0, 6.19, 11.26], [-2.18, 1.57, 11.22], [-2.18, 3.08, 13.42], [-4.36, 4.62, 13.42], [0.0, 6.17, 15.6], [-2.18, 1.54, 15.6], [-2.18, 3.08, 17.78], [-4.36, 4.62, 17.78], [0.0, 6.17, 19.96], [-2.18, 1.54, 19.96], [-2.18, 3.08, 22.14], [-4.36, 4.62, 22.14], [-0.01, 6.18, 24.29], [-2.2, 1.58, 24.36], [-2.26, 3.06, 26.61], [-4.36, 4.73, 26.72], [0.02, 6.52, 28.18], [-2.17, 1.63, 28.89], [-2.0, 5.16, 53.83], [-3.92, 4.21, 52.47], [-0.2, 3.89, 52.51], [-6.01, 5.68, 51.94], [-1.64, 2.59, 50.85], [-4.64, 7.03, 50.28], [0.38, 1.16, 50.17], [-2.59, 5.57, 49.62], [1.71, 2.53, 48.48], [-3.96, 4.23, 47.93], [-0.3, 3.96, 47.8], [-5.97, 5.67, 47.32], [-1.61, 2.59, 46.1], [-4.66, 7.05, 45.61], [0.4, 1.15, 45.48], [-2.64, 5.6, 45.0], [1.71, 2.52, 43.77], [-3.96, 4.23, 43.3], [-0.3, 3.96, 43.17], [-5.97, 5.67, 42.68], [-1.61, 2.59, 41.46], [-4.66, 7.05, 40.98], [0.4, 1.15, 40.84], [-2.64, 5.6, 40.37], [1.71, 2.52, 39.14], [-3.96, 4.23, 38.67], [-0.3, 3.96, 38.53], [-5.97, 5.67, 38.05], [-1.61, 2.59, 36.83], [-4.66, 7.05, 36.35], [0.43, 1.15, 36.23], [-2.64, 5.62, 35.65], [-6.92, 8.69, 34.57], [-3.98, 4.16, 34.01], [-0.26, 4.01, 33.98], [-5.84, 5.7, 33.17], [-1.7, 2.63, 32.34], [-4.11, 6.4, 31.41], [0.48, 1.24, 31.86], [0.81, 3.15, 30.17], [0.18, 8.25, 53.83], [-1.74, 7.29, 52.47], [1.98, 6.97, 52.51], [-3.83, 8.77, 51.94], [0.54, 5.68, 50.85], [-2.46, 10.11, 50.28], [2.56, 4.25, 50.17], [-0.41, 8.66, 49.62], [3.89, 5.62, 48.48], [-1.78, 7.31, 47.93], [1.88, 7.05, 47.8], [-3.79, 8.75, 47.32], [0.57, 5.67, 46.1], [-2.48, 10.13, 45.61], [2.58, 4.23, 45.48], [-0.46, 8.69, 45.0], [3.89, 5.6, 43.77], [-1.78, 7.31, 43.3], [1.88, 7.05, 43.17], [-3.79, 8.75, 42.68], [0.57, 5.67, 41.46], [-2.48, 10.13, 40.98], [2.58, 4.23, 40.84], [-0.46, 8.69, 40.37], [3.89, 5.6, 39.14], [-1.78, 7.31, 38.67], [1.88, 7.05, 38.53], [-3.79, 8.75, 38.05], [0.57, 5.67, 36.83], [-2.48, 10.13, 36.35], [2.62, 4.24, 36.28], [-0.49, 8.67, 35.74], [3.92, 5.61, 34.56], [-1.76, 7.33, 33.95], [1.87, 7.05, 34.03], [-3.83, 8.48, 32.98], [0.55, 5.74, 32.3], [-2.41, 10.1, 31.56], [2.61, 4.17, 31.72], [-4.26, 11.47, 30.61]], "largest_force_eV_per_A": 0.039}, "notes_on_the_results": {"warnings": ["The calculated cell of GeSe differs in shape from its measured one by over 5%, so the fit and the strains may not be the real crystal's."]}, "run_times": ["structure search with the learned potential PET-MAD and D3 (146 atoms): 290 s on 16 vCPUs (AMD EPYC).", "r²SCAN+rVV10 potentials and edges of a bulk crystal in our DFT code, 2 runs (2 to 8 atoms): 7 to 8 s each on 16 vCPUs (AMD EPYC).", "HSE06 band edges of a bulk crystal in our DFT code, 2 runs (2 to 8 atoms): 10 to 15 s each on 16 vCPUs (AMD EPYC).", "r²SCAN+rVV10 relaxation of a slab in our DFT code, 3 runs (66 to 146 atoms): 46 to 309 s each on 16 vCPUs (AMD EPYC).", "r²SCAN+rVV10 single point of a slab in our DFT code, 3 runs (66 to 146 atoms): 37 to 202 s each on 16 vCPUs (AMD EPYC)."]}